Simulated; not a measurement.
{"formula": "Zr3Ir", "space_group": "I-42m", "property": "orbital make-up of the electronic states", "method": {"name": "r²SCAN, with Löwdin's projections of the states", "program": "our DFT code", "known_error": "In our tests on 61 crystals, our DFT code and VASP agreed within 0.05 eV on a centre and 1 point on a share nine times in ten, but another choice of orbitals often changes a share by 10 to 60% of itself, and typically moves a centre by 0.1 eV, or by 0.3 for an early metal's d and 0.7 for a metal's p."}, "notes": ["Our DFT code projects the states on free atoms' orbitals, made orthogonal by Löwdin's method, and our own script averages over energy, so counts and shares are approximate.", "A shell's centre is the mean energy of the middle 80% of its filled states, over all its element's atoms, and its marks are the means around their 10% and 90% points. Its count includes its share of the bonds, so a formally empty shell has one too.", "Energies are from the Fermi level, and states are counted down to −12 eV, or −17 for Zr 4d. A shell may have gaps between its marks, so its centre is a mean and needn't be a level. Weight in a distant band can pull a mark far out, and the centre too.", "Densities of states are of both spins, and are converged to about 5%, except beside narrow peaks and in dips. Those at the Fermi level are averaged over about 0.1 eV, so beside a steep edge they take in its tail.", "The rest of the states lies in shells that aren't named, such as most elements' outer s, or in no orbital, as between the atoms. Most metals' empty p shells aren't projected on, so their neighbours' counts and shares take in part of that weight.", "These states are calculated without spin–orbit coupling, which would split Ir 5d."], "caution": "The crystal's structure or ground state is in some doubt; see the notes after the results.", "structure": {"cell": {"a": 10.765, "c": 5.739}, "sites": [["Zr", "8f", 0.354, 0, 0], ["Zr", "8i", 0.096, 0.096, 0.2388], ["Zr", "8i", 0.2053, 0.2053, 0.7446], ["Ir", "8g", 0.2922, 0, 0.5]], "relaxed_in": "r²SCAN", "starting_structure": "a measured one from the Crystallography Open Database"}, "values": {"filled_shells": {"Zr 4d": {"electrons_per_atom": 3.1, "centre_eV": -1.77, "lower_mark_eV": -4.0, "upper_mark_eV": -0.3}, "Ir 5d": {"electrons_per_atom": 7.9, "centre_eV": -3.35, "lower_mark_eV": -4.0, "upper_mark_eV": -2.1}}, "states_at_the_fermi_level_per_eV_per_atom": 1.0, "mean_states_per_eV_per_atom_in_ranges_from_the_fermi_level": {"−1.5 to 0 eV": 1.02, "−0.3 to 0 eV": 1.19, "0 to 0.3 eV": 0.99, "0 to 1.5 eV": 0.92}, "shares_at_the_fermi_level_percent": {"Zr 4d": 77, "Ir 5d": 7, "the rest": 16}, "states_at_the_fermi_level_per_eV_per_atom_of_its_element": {"Zr 4d": 1.02, "Ir 5d": 0.28}}, "ground_state": {"method": "r²SCAN", "program": "our DFT code", "energy_above_hull_meV_per_atom": 1, "magnetic_order": "ferromagnetic"}, "notes_on_the_results": {"notes": ["Within 1.5 eV of the Fermi level the density of states, per eV and atom and averaged over about 0.1 eV, is highest (1.40) at −0.35 eV. Within 1.5 eV of the Fermi level it is lowest (0.62) at the lower end of that range.", "The remaining notes are on the crystal's structure and ground state.", "Learned potentials relaxed some other structures of this formula and put them higher, and DFT didn't calculate them, so one may still be lower.", "DFT often gives a metal weak moments that the real one lacks, so this one's may not be real."]}, "run_times": {"this_property": ["Our DFT code, r²SCAN single point with density of states (16 atoms, 7×7×7 k-mesh, 13×13×13 k-mesh for the density of states, spin-polarised): 3.9 min on 16 vCPUs (AMD EPYC)."]}}